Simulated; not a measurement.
{"material": "amorphous PrYO₃ on Ge", "family": "amorphous insulators on silicon, germanium and other cubic channels", "design": {"channel": "Ge", "host": "Y", "guest": "Pr", "share": 0.5, "nitrogen": 0}, "what": "one periodic stack of amorphous PrYO₃ and Ge(001), with two interfaces", "formula": "Pr23Y23Ge88O85", "method": "A stack is periodic, with two abrupt interfaces on Ge(001), and has no native oxide, interlayer, hydrogen or fixed charge. The insulator has just enough extra anions to take the electrons of the faces' cut bonds. The insulator was melted and quenched between the faces by the learned potential PET-MAD, with every mass set to 25 u, under restraints that keep the channel whole, its back bonds free of anions, the anions apart and the film unpolarised. Then r²SCAN relaxed it for up to about eight steps at one k-point, with the channel's inner planes held, and lined up the two sides by the potentials at their atoms. The insulator's edges are medians over 6 cells of the glass alone, which PET-MAD quenched and r²SCAN relaxed. They are from PBE0 with 1/ε∞ of exact exchange, in one snapshot of PET-MAD's zero-point and 300 K vibrations. The channel's edges are HSE06's at r²SCAN's lattice, with the valence edge raised as spin–orbit coupling raises r²SCAN's. The code is our DFT code, but for the channel's lattice and spin–orbit shift and the glass's ε∞, which are VASP's.", "check_against_measurements": {"summary": "This method failed its check, against internal photoemission from one group on 12 channels and photoemission from seven groups on silicon. Between channels, a change in the insulator's conduction edge over the channel's valence edge was 0.68 eV off (root mean square), where 0.5 was allowed and predicting no change gives 0.70. A change of insulator was 0.69 eV off for electrons, against 0.64, and 0.87 for holes, against 0.92. Without silica, both were about twice as far off as predicting no change. Against internal photoemission, the conduction edges of insulators other than silica lay 0.5 eV too low on silicon, on average, and 0.5 eV too high on germanium. Barriers for holes were 0.7 eV too high on average, and Al₂O₃'s and HfO₂'s on silicon 0.9 to 2.3 eV too high. Nine of the alloy channels weren't compared, SiGe among them. The channel's gap, which the barrier for electrons subtracts, is unchecked, as are the density, the permittivity and the bonds.", "properties": {}}, "known_limit": "Where our DFT code holds a lanthanide's 4f shell in the core, it uses pslibrary's PAW files with an added f projector. That projector was set by agreement with VASP, so a repeat in VASP isn't wholly independent.", "caveats": ["The potential feels no long-range field, and it sets where the ions near the interface end up, and so the interface's dipole. Melting eight pairs again in r²SCAN moved their mean barriers by up to 0.7 eV, and the standard errors leave that out.", "A stack has a gap if r²SCAN gives it over 0.3 eV at its one k-point. The others are averaged in, and the mean is unsound if they are the majority.", "The learned potential treated Pr as La. DFT has Pr with its 4f shell in the core, so the edges leave out any 4f levels.", "By our own rule, a cell is partly crystallised if its cations' strongest Bragg peak is over half a perfect crystal's. Glassy ones have 0.15 to 0.4 of it, and some lie between.", "The hybrid's gaps of these glasses can miss those of real films by about 2 eV either way. Silica's is 9.9 eV against a measured 8.9 (Afanas'ev and Stesmans, 2000)."], "this_stack": {"electron_barrier_ev": 2.139, "hole_barrier_ev": 2.628, "r2scan_gap_at_one_k_point_ev": 0.786}, "mean_of_all_stacks": {"electron_barrier_ev": 2.658, "hole_barrier_ev": 2.106, "percent_with_a_gap": 90.0}, "partly_crystallised": false, "strongest_bragg_peak_of_the_cations": 0.237, "mean_atom_of_the_channel_faces": {"bonds_to_insulator_anions": 2.062, "bonds_to_insulator_cations": 0.0, "bonds_along_the_face": 0.0, "share_with_under_four_bonds": 0.0}, "largest_force_left_ev_angstrom": 0.196, "quench_ps": 13.8, "structure_from_learned_potential": {"lattice_angstrom": [[11.361, 0.0, 0.0], [0.0, 11.361, 0.0], [0.0, 0.0, 33.668]], "sites_fractional": [["Ge", 0.9631, 0.9857, 0.4289], ["Ge", 0.2698, 0.2595, 0.4238], ["Ge", 0.0005, 0.4732, 0.4195], ["Ge", 0.2614, 0.7712, 0.427], ["Ge", 0.4898, 0.9669, 0.4273], ["Ge", 0.7657, 0.2779, 0.4292], ["Ge", 0.4807, 0.4883, 0.4194], ["Ge", 0.7742, 0.7557, 0.426], ["Ge", 0.1273, 0.3569, 0.3774], ["Ge", 0.3862, 0.1179, 0.384], ["Ge", 0.1162, 0.8809, 0.3859], ["Ge", 0.3699, 0.6342, 0.3806], ["Ge", 0.6291, 0.3767, 0.3817], ["Ge", 0.862, 0.1245, 0.3842], ["Ge", 0.6289, 0.8625, 0.3827], ["Ge", 0.8866, 0.6237, 0.382], ["Ge", 0.9921, 0.2403, 0.3382], ["Ge", 0.2486, 0.0007, 0.3412], ["Ge", 0.0046, 0.7528, 0.3394], ["Ge", 0.248, 0.4996, 0.3387], ["Ge", 0.5028, 0.2487, 0.3395], ["Ge", 0.7438, 0.9985, 0.3398], ["Ge", 0.5, 0.7495, 0.3381], ["Ge", 0.7528, 0.504, 0.3393], ["Ge", 0.125, 0.125, 0.2953], ["Ge", 0.375, 0.375, 0.2953], ["Ge", 0.125, 0.625, 0.2953], ["Ge", 0.375, 0.875, 0.2953], ["Ge", 0.625, 0.125, 0.2953], ["Ge", 0.875, 0.375, 0.2953], ["Ge", 0.625, 0.625, 0.2953], ["Ge", 0.875, 0.875, 0.2953], ["Ge", 0.0, 0.0, 0.2531], ["Ge", 0.25, 0.25, 0.2531], ["Ge", 0.0, 0.5, 0.2531], ["Ge", 0.25, 0.75, 0.2531], ["Ge", 0.5, 0.0, 0.2531], ["Ge", 0.75, 0.25, 0.2531], ["Ge", 0.5, 0.5, 0.2531], ["Ge", 0.75, 0.75, 0.2531], ["Ge", 0.125, 0.375, 0.2109], ["Ge", 0.375, 0.125, 0.2109], ["Ge", 0.125, 0.875, 0.2109], ["Ge", 0.375, 0.625, 0.2109], ["Ge", 0.625, 0.375, 0.2109], ["Ge", 0.875, 0.125, 0.2109], ["Ge", 0.625, 0.875, 0.2109], ["Ge", 0.875, 0.625, 0.2109], ["Ge", 0.0, 0.25, 0.1687], ["Ge", 0.25, 0.0, 0.1687], ["Ge", 0.0, 0.75, 0.1687], ["Ge", 0.25, 0.5, 0.1687], ["Ge", 0.5, 0.25, 0.1687], ["Ge", 0.75, 0.0, 0.1687], ["Ge", 0.5, 0.75, 0.1687], ["Ge", 0.75, 0.5, 0.1687], ["Ge", 0.125, 0.125, 0.1265], ["Ge", 0.375, 0.375, 0.1265], ["Ge", 0.125, 0.625, 0.1265], ["Ge", 0.375, 0.875, 0.1265], ["Ge", 0.625, 0.125, 0.1265], ["Ge", 0.875, 0.375, 0.1265], ["Ge", 0.625, 0.625, 0.1265], ["Ge", 0.875, 0.875, 0.1265], ["Ge", 0.9993, 0.0007, 0.0826], ["Ge", 0.2508, 0.2551, 0.0812], ["Ge", 0.0087, 0.4931, 0.0829], ["Ge", 0.2519, 0.7509, 0.0821], ["Ge", 0.5052, 0.9975, 0.0831], ["Ge", 0.7527, 0.2498, 0.0841], ["Ge", 0.4987, 0.5017, 0.0855], ["Ge", 0.7555, 0.7506, 0.0842], ["Ge", 0.1386, 0.3883, 0.0337], ["Ge", 0.3868, 0.1307, 0.0416], ["Ge", 0.1204, 0.8716, 0.0392], ["Ge", 0.3892, 0.6305, 0.0412], ["Ge", 0.6236, 0.377, 0.0452], ["Ge", 0.8788, 0.1323, 0.0401], ["Ge", 0.636, 0.8767, 0.0412], ["Ge", 0.8895, 0.6274, 0.0443], ["Ge", 0.0279, 0.2306, 0.9955], ["Ge", 0.2493, 0.0115, 0.0036], ["Ge", 0.0237, 0.7209, 0.9946], ["Ge", 0.2752, 0.5265, 0.9909], ["Ge", 0.4886, 0.2808, 0.9984], ["Ge", 0.7621, 0.997, 0.9985], ["Ge", 0.5397, 0.7308, 0.9987], ["Ge", 0.7436, 0.5162, 0.0085], ["O", 0.2794, 0.8518, 0.7], ["O", 0.595, 0.7524, 0.8152], ["Pr", 0.6787, 0.4535, 0.8411], ["O", 0.5211, 0.8463, 0.5733], ["Pr", 0.0109, 0.1361, 0.747], ["Pr", 0.7668, 0.2572, 0.9386], ["O", 0.5561, 0.2716, 0.9497], ["O", 0.3471, 0.1917, 0.9057], ["O", 0.4624, 0.9839, 0.7388], ["O", 0.6498, 0.9297, 0.6669], ["Pr", 0.7896, 0.3323, 0.7256], ["Y", 0.6843, 0.0263, 0.7264], ["O", 0.498, 0.1461, 0.5598], ["Pr", 0.334, 0.6293, 0.8102], ["Y", 0.8251, 0.5923, 0.9209], ["O", 0.8491, 0.1285, 0.7061], ["Pr", 0.1843, 0.4438, 0.7497], ["Y", 0.0201, 0.6218, 0.8299], ["O", 0.3986, 0.5334, 0.7495], ["Pr", 0.98, 0.3135, 0.846], ["O", 0.4654, 0.3529, 0.6874], ["Y", 0.6898, 0.1977, 0.5401], ["Y", 0.9747, 0.7886, 0.6066], ["O", 0.129, 0.9403, 0.8996], ["Y", 0.5042, 0.3657, 0.758], ["Y", 0.2533, 0.9507, 0.751], ["O", 0.8635, 0.2324, 0.7933], ["O", 0.5372, 0.9965, 0.4765], ["O", 0.6186, 0.2136, 0.7349], ["Pr", 0.3621, 0.0854, 0.5117], ["Pr", 0.6431, 0.8348, 0.5193], ["O", 0.8966, 0.5095, 0.8685], ["O", 0.858, 0.8757, 0.4486], ["O", 0.0092, 0.7476, 0.6765], ["O", 0.3673, 0.4728, 0.6129], ["O", 0.712, 0.2762, 0.4786], ["O", 0.1634, 0.7292, 0.6006], ["Y", 0.1573, 0.889, 0.836], ["Pr", 0.3375, 0.2131, 0.8337], ["O", 0.1666, 0.6575, 0.9832], ["O", 0.7299, 0.999, 0.5454], ["O", 0.5557, 0.3079, 0.8214], ["Pr", 0.3904, 0.1632, 0.7014], ["O", 0.589, 0.5288, 0.6297], ["Y", 0.2043, 0.7241, 0.6637], ["O", 0.8014, 0.7131, 0.6158], ["O", 0.1135, 0.4434, 0.818], ["O", 0.5799, 0.7028, 0.7043], ["O", 0.3307, 0.5629, 0.9415], ["O", 0.886, 0.3788, 0.4414], ["O", 0.5219, 0.0789, 0.8542], ["O", 0.6703, 0.4692, 0.7687], ["O", 0.6401, 0.5094, 0.9076], ["O", 0.2537, 0.2392, 0.4751], ["O", 0.4979, 0.5165, 0.4707], ["Y", 0.5724, 0.0115, 0.6048], ["Y", 0.6901, 0.6559, 0.7573], ["Pr", 0.2752, 0.5022, 0.4907], ["O", 0.0797, 0.491, 0.4638], ["Y", 0.6954, 0.1514, 0.8294], ["O", 0.6315, 0.3809, 0.5566], ["Y", 0.4757, 0.6522, 0.5869], ["O", 0.6311, 0.6355, 0.5465], ["Pr", 0.981, 0.5112, 0.6756], ["O", 0.1954, 0.7057, 0.8594], ["O", 0.9669, 0.7123, 0.9454], ["O", 0.1966, 0.1157, 0.7216], ["O", 0.3509, 0.3973, 0.4266], ["O", 0.3041, 0.9758, 0.9555], ["O", 0.0654, 0.9269, 0.771], ["Pr", 0.2658, 0.7709, 0.9232], ["O", 0.4523, 0.5386, 0.8612], ["O", 0.0052, 0.8155, 0.5431], ["Y", 0.4644, 0.8615, 0.6836], ["O", 0.3148, 0.6257, 0.5472], ["O", 0.1584, 0.4228, 0.5402], ["O", 0.0007, 0.5353, 0.6109], ["O", 0.8604, 0.6723, 0.7932], ["Pr", 0.9819, 0.3571, 0.5129], ["O", 0.759, 0.7541, 0.8913], ["Y", 0.1708, 0.1211, 0.9176], ["O", 0.7102, 0.6873, 0.4674], ["Y", 0.1937, 0.5274, 0.5916], ["O", 0.3838, 0.3873, 0.982], ["O", 0.398, 0.7112, 0.646], ["O", 0.8278, 0.6101, 0.7112], ["Y", 0.4791, 0.9302, 0.8113], ["O", 0.4386, 0.0427, 0.6506], ["O", 0.6818, 0.1748, 0.6119], ["Pr", 0.516, 0.3347, 0.611], ["O", 0.1109, 0.6424, 0.7698], ["O", 0.8473, 0.4842, 0.5299], ["O", 0.2019, 0.5384, 0.6815], ["O", 0.1299, 0.1892, 0.8592], ["O", 0.7663, 0.2884, 0.8737], ["O", 0.2968, 0.0331, 0.8127], ["Y", 0.7483, 0.7616, 0.6746], ["O", 0.6655, 0.9992, 0.791], ["Pr", 0.5607, 0.7124, 0.8874], ["Y", 0.4442, 0.5473, 0.6788], ["Y", 0.194, 0.7881, 0.5358], ["O", 0.8032, 0.0208, 0.8652], ["O", 0.4188, 0.861, 0.8793], ["O", 0.0118, 0.3466, 0.7281], ["Y", 0.6733, 0.5068, 0.5022], ["O", 0.6856, 0.0639, 0.958], ["O", 0.6576, 0.6292, 0.9826], ["O", 0.8776, 0.9164, 0.9781], ["O", 0.8862, 0.2109, 0.5573], ["Pr", 0.8692, 0.1666, 0.6297], ["O", 0.2328, 0.9693, 0.5352], ["O", 0.9881, 0.2279, 0.9435], ["O", 0.0008, 0.0628, 0.4714], ["O", 0.8377, 0.3666, 0.6573], ["O", 0.2223, 0.7091, 0.4729], ["O", 0.3627, 0.8832, 0.4439], ["Pr", 0.9462, 0.0067, 0.5366], ["O", 0.8172, 0.4454, 0.9681], ["O", 0.3295, 0.2923, 0.7688], ["O", 0.7921, 0.848, 0.737], ["O", 0.1452, 0.1231, 0.9861], ["O", 0.9442, 0.9822, 0.6073], ["O", 0.9804, 0.816, 0.8469], ["Pr", 0.7784, 0.5186, 0.595], ["Y", 0.457, 0.4304, 0.9183], ["Pr", 0.4858, 0.0401, 0.9189], ["O", 0.3216, 0.8154, 0.7952], ["Pr", 0.9121, 0.9032, 0.9098], ["O", 0.4869, 0.7834, 0.953], ["Y", 0.9736, 0.7592, 0.7422], ["Pr", 0.7915, 0.8564, 0.8201]]}, "structure_after_r2scan": {"lattice_angstrom": [[11.361, 0.0, 0.0], [0.0, 11.361, 0.0], [0.0, 0.0, 33.668]], "sites_fractional": [["Ge", 0.9603, 0.9848, 0.4276], ["Ge", 0.2712, 0.2525, 0.4218], ["Ge", 0.9994, 0.465, 0.4186], ["Ge", 0.2542, 0.7694, 0.4259], ["Ge", 0.4862, 0.9582, 0.4243], ["Ge", 0.7622, 0.2754, 0.4281], ["Ge", 0.4727, 0.484, 0.4192], ["Ge", 0.7711, 0.7527, 0.4241], ["Ge", 0.1269, 0.3517, 0.3766], ["Ge", 0.3893, 0.1158, 0.3824], ["Ge", 0.1127, 0.8802, 0.385], ["Ge", 0.3662, 0.6316, 0.3807], ["Ge", 0.6268, 0.3781, 0.3818], ["Ge", 0.8591, 0.1222, 0.3836], ["Ge", 0.6274, 0.857, 0.3807], ["Ge", 0.8864, 0.6194, 0.3823], ["Ge", 0.9896, 0.2384, 0.3373], ["Ge", 0.2484, 0.9993, 0.3405], ["Ge", 0.0023, 0.7508, 0.3387], ["Ge", 0.2463, 0.4968, 0.3382], ["Ge", 0.5034, 0.2489, 0.3386], ["Ge", 0.7422, 0.9967, 0.3387], ["Ge", 0.4964, 0.7458, 0.337], ["Ge", 0.7519, 0.5032, 0.3388], ["Ge", 0.125, 0.125, 0.2953], ["Ge", 0.375, 0.375, 0.2953], ["Ge", 0.125, 0.625, 0.2953], ["Ge", 0.375, 0.875, 0.2953], ["Ge", 0.625, 0.125, 0.2953], ["Ge", 0.875, 0.375, 0.2953], ["Ge", 0.625, 0.625, 0.2953], ["Ge", 0.875, 0.875, 0.2953], ["Ge", 0.0, 0.0, 0.2531], ["Ge", 0.25, 0.25, 0.2531], ["Ge", 0.0, 0.5, 0.2531], ["Ge", 0.25, 0.75, 0.2531], ["Ge", 0.5, 0.0, 0.2531], ["Ge", 0.75, 0.25, 0.2531], ["Ge", 0.5, 0.5, 0.2531], ["Ge", 0.75, 0.75, 0.2531], ["Ge", 0.125, 0.375, 0.2109], ["Ge", 0.375, 0.125, 0.2109], ["Ge", 0.125, 0.875, 0.2109], ["Ge", 0.375, 0.625, 0.2109], ["Ge", 0.625, 0.375, 0.2109], ["Ge", 0.875, 0.125, 0.2109], ["Ge", 0.625, 0.875, 0.2109], ["Ge", 0.875, 0.625, 0.2109], ["Ge", 0.0, 0.25, 0.1687], ["Ge", 0.25, 0.0, 0.1687], ["Ge", 0.0, 0.75, 0.1687], ["Ge", 0.25, 0.5, 0.1687], ["Ge", 0.5, 0.25, 0.1687], ["Ge", 0.75, 0.0, 0.1687], ["Ge", 0.5, 0.75, 0.1687], ["Ge", 0.75, 0.5, 0.1687], ["Ge", 0.125, 0.125, 0.1265], ["Ge", 0.375, 0.375, 0.1265], ["Ge", 0.125, 0.625, 0.1265], ["Ge", 0.375, 0.875, 0.1265], ["Ge", 0.625, 0.125, 0.1265], ["Ge", 0.875, 0.375, 0.1265], ["Ge", 0.625, 0.625, 0.1265], ["Ge", 0.875, 0.875, 0.1265], ["Ge", 0.9975, 0.001, 0.0824], ["Ge", 0.2484, 0.2567, 0.0808], ["Ge", 0.0068, 0.4947, 0.0824], ["Ge", 0.2488, 0.7529, 0.0819], ["Ge", 0.5035, 0.9988, 0.083], ["Ge", 0.7506, 0.2507, 0.0844], ["Ge", 0.4953, 0.503, 0.0855], ["Ge", 0.7533, 0.7519, 0.084], ["Ge", 0.1339, 0.3886, 0.032], ["Ge", 0.3828, 0.1299, 0.0409], ["Ge", 0.1149, 0.8708, 0.0377], ["Ge", 0.3825, 0.6299, 0.0407], ["Ge", 0.6191, 0.3761, 0.0453], ["Ge", 0.8719, 0.1297, 0.0401], ["Ge", 0.6319, 0.8763, 0.0403], ["Ge", 0.8833, 0.6264, 0.0435], ["Ge", 0.0186, 0.2299, 0.996], ["Ge", 0.2416, 0.0145, 0.0029], ["Ge", 0.0132, 0.7213, 0.993], ["Ge", 0.2671, 0.5306, 0.9895], ["Ge", 0.4826, 0.2822, 0.9987], ["Ge", 0.7599, 0.9941, 0.9971], ["Ge", 0.5329, 0.729, 0.9985], ["Ge", 0.7362, 0.5141, 0.0081], ["O", 0.2576, 0.8487, 0.699], ["O", 0.5732, 0.7453, 0.8175], ["Pr", 0.664, 0.4471, 0.8411], ["O", 0.5167, 0.8396, 0.5724], ["Pr", 0.9907, 0.1291, 0.7427], ["Pr", 0.757, 0.2537, 0.9373], ["O", 0.5464, 0.2605, 0.95], ["O", 0.3358, 0.2057, 0.9066], ["O", 0.4421, 0.9797, 0.7379], ["O", 0.6296, 0.8989, 0.6651], ["Pr", 0.7669, 0.3262, 0.725], ["Y", 0.6658, 0.0093, 0.7259], ["O", 0.4933, 0.1148, 0.5518], ["Pr", 0.3137, 0.6237, 0.8114], ["Y", 0.8096, 0.5854, 0.9199], ["O", 0.8259, 0.1237, 0.7026], ["Pr", 0.1615, 0.4357, 0.7492], ["Y", 0.9984, 0.6165, 0.8278], ["O", 0.3633, 0.5231, 0.751], ["Pr", 0.9626, 0.3082, 0.8438], ["O", 0.4633, 0.3577, 0.6898], ["Y", 0.6765, 0.1888, 0.5388], ["Y", 0.9601, 0.8054, 0.6114], ["O", 0.1113, 0.9378, 0.8989], ["Y", 0.4851, 0.3632, 0.7601], ["Y", 0.2333, 0.9477, 0.7503], ["O", 0.8561, 0.2271, 0.7899], ["O", 0.5332, 0.9781, 0.4739], ["O", 0.5962, 0.2032, 0.7365], ["Pr", 0.3521, 0.0586, 0.507], ["Pr", 0.6415, 0.8348, 0.5178], ["O", 0.8782, 0.5006, 0.8672], ["O", 0.8567, 0.8724, 0.4444], ["O", 0.001, 0.7384, 0.6777], ["O", 0.3739, 0.4664, 0.6142], ["O", 0.7036, 0.2711, 0.4764], ["O", 0.1328, 0.7095, 0.6009], ["Y", 0.1365, 0.8839, 0.8347], ["Pr", 0.3241, 0.2059, 0.8335], ["O", 0.158, 0.6604, 0.9815], ["O", 0.7414, 0.9965, 0.5388], ["O", 0.535, 0.3012, 0.823], ["Pr", 0.3815, 0.1592, 0.7038], ["O", 0.5957, 0.5578, 0.6311], ["Y", 0.1878, 0.7187, 0.6629], ["O", 0.8238, 0.6796, 0.6199], ["O", 0.0931, 0.4391, 0.8156], ["O", 0.5395, 0.6855, 0.7082], ["O", 0.3159, 0.5576, 0.9391], ["O", 0.889, 0.367, 0.4404], ["O", 0.5022, 0.0761, 0.8551], ["O", 0.653, 0.4634, 0.7692], ["O", 0.6245, 0.5024, 0.9073], ["O", 0.2571, 0.2126, 0.4715], ["O", 0.4903, 0.5152, 0.4701], ["Y", 0.5484, 0.0059, 0.6052], ["Y", 0.6705, 0.6527, 0.7569], ["Pr", 0.2704, 0.5058, 0.4902], ["O", 0.0795, 0.4834, 0.4624], ["Y", 0.6751, 0.1435, 0.8284], ["O", 0.6354, 0.3793, 0.5575], ["Y", 0.4669, 0.6494, 0.5858], ["O", 0.6269, 0.6334, 0.5454], ["Pr", 0.9591, 0.5145, 0.6726], ["O", 0.1759, 0.7024, 0.8591], ["O", 0.9532, 0.706, 0.9445], ["O", 0.1852, 0.1154, 0.7213], ["O", 0.3436, 0.3937, 0.4278], ["O", 0.2924, 0.9794, 0.9539], ["O", 0.0431, 0.929, 0.7681], ["Pr", 0.2504, 0.7738, 0.9214], ["O", 0.4368, 0.5342, 0.8606], ["O", 0.9815, 0.8167, 0.5466], ["Y", 0.4424, 0.8556, 0.6844], ["O", 0.3012, 0.6208, 0.5483], ["O", 0.1605, 0.4133, 0.5383], ["O", 0.9985, 0.4685, 0.6085], ["O", 0.8376, 0.6609, 0.7932], ["Pr", 0.9813, 0.3529, 0.5126], ["O", 0.7426, 0.7467, 0.8911], ["Y", 0.1578, 0.1214, 0.9171], ["O", 0.7023, 0.6896, 0.4656], ["Y", 0.1909, 0.5074, 0.5928], ["O", 0.3818, 0.3904, 0.9819], ["O", 0.3804, 0.7076, 0.6442], ["O", 0.7992, 0.6091, 0.7087], ["Y", 0.456, 0.9225, 0.8135], ["O", 0.4247, 0.0376, 0.6521], ["O", 0.663, 0.1649, 0.6094], ["Pr", 0.5484, 0.3558, 0.6218], ["O", 0.0843, 0.6372, 0.7676], ["O", 0.8472, 0.4883, 0.5234], ["O", 0.1903, 0.5321, 0.6797], ["O", 0.1182, 0.1919, 0.8601], ["O", 0.7548, 0.2798, 0.8716], ["O", 0.2768, 0.0258, 0.8132], ["Y", 0.6892, 0.7058, 0.6639], ["O", 0.6386, 0.9934, 0.7911], ["Pr", 0.5427, 0.7025, 0.8885], ["Y", 0.4059, 0.5437, 0.6823], ["Y", 0.1668, 0.7754, 0.5372], ["O", 0.7834, 0.0125, 0.864], ["O", 0.4023, 0.8566, 0.8802], ["O", 0.9858, 0.3509, 0.7204], ["Y", 0.6653, 0.5055, 0.5019], ["O", 0.6823, 0.0594, 0.9562], ["O", 0.6498, 0.627, 0.9823], ["O", 0.8761, 0.9146, 0.9768], ["O", 0.8777, 0.2158, 0.5564], ["Pr", 0.8519, 0.1733, 0.6287], ["O", 0.2093, 0.9541, 0.5349], ["O", 0.9737, 0.2243, 0.9447], ["O", 0.9949, 0.0605, 0.4705], ["O", 0.7875, 0.3722, 0.6543], ["O", 0.217, 0.7079, 0.4723], ["O", 0.3496, 0.8893, 0.4403], ["Pr", 0.9476, 0.0134, 0.5376], ["O", 0.8044, 0.4395, 0.9675], ["O", 0.3114, 0.287, 0.7693], ["O", 0.7668, 0.8436, 0.7444], ["O", 0.1397, 0.1281, 0.986], ["O", 0.9378, 0.9965, 0.6095], ["O", 0.9602, 0.811, 0.8449], ["Pr", 0.7928, 0.5035, 0.5887], ["Y", 0.4367, 0.4155, 0.9162], ["Pr", 0.4734, 0.0453, 0.9202], ["O", 0.3011, 0.8112, 0.7945], ["Pr", 0.8955, 0.8946, 0.9071], ["O", 0.4747, 0.7795, 0.9533], ["Y", 0.9466, 0.757, 0.7407], ["Pr", 0.7654, 0.8473, 0.8195]]}, "definitions": "The barrier for holes is the channel's valence edge less the insulator's, and that for electrons is the insulator's conduction edge less the channel's. By our own rule, the glass's valence edge passes over one filled level for every 20 anions, which in oxides usually puts it 0.2 to 0.7 eV under the highest, and with nitrogen can put it further. Its conduction edge passes over up to as many empty levels that are spread over fewer than ten atoms.", "run_times": ["r²SCAN and HSE06 on the channel's crystal in our DFT code (8 atoms): 44 s on 16 vCPUs (Intel Xeon).", "melt, quench and vibrations of the glass with PET-MAD, 6 runs (95 atoms): 1,879 to 1,915 s each on 4 vCPUs (AMD EPYC).", "r²SCAN relaxation of the glass in our DFT code, 6 runs (95 atoms): 164 to 748 s each on 16 vCPUs (AMD EPYC, Intel Xeon).", "levels of the glass in our DFT code, once with HSE06 and twice with dielectric-dependent PBE0, 6 runs (95 atoms): 259 to 414 s each on 16 vCPUs (AMD EPYC).", "melt and quench of the insulator on the channel with PET-MAD, 10 runs (219 atoms): 438 to 1,446 s each on 16 vCPUs (AMD EPYC, Intel Xeon).", "r²SCAN relaxation of the stack in our DFT code, 10 runs (219 atoms): 310 to 546 s each on 16 vCPUs (AMD EPYC, Intel Xeon)."]}